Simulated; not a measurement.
{"material": "amorphous SiO₂/largely crystalline HfO₂ with an oxide layer of 75% Sc and 25% Ti", "family": "dipole layers between amorphous silica and largely crystalline hafnia", "design": {"dopant": "Ti", "codopant": "Sc", "share": 75}, "added_cations_1e14_per_cm2": {"Sc": 5.44, "Ti": 1.81}, "method": "Learned potentials made this structure. NEP89 quenched the two films, and PET-MAD relaxed them, and then, with every mass set to 25 u, melted the middle of the stack at 5000 K, held it at 3200 K for 4.5 ps, cooled it to 1400 K in 9 ps and then to 100 K, and relaxed it. r²SCAN at 500 eV (PAW, Γ point, dipole correction) then relaxed it for up to 12 steps, towards 0.12 eV/Å. Atoms tagged 0 stayed where the potentials put them, and those tagged 2 moved as one body. The undoped stacks' and crystalline oxides' values were calculated beforehand in the DFT code, with the same PAW files. A threshold shift is the vacuum step of a blank, which is the same stack with a layer of HfO₂, less this stack's.", "check_against_measurements": "This method missed its check: for six elements, differences between mean shifts were 0.32 V off, where 0.25 was allowed and predicting no change gives 0.44. That supports a large change's direction, and not its size. The other quantities are unchecked. Measured with Sc alone, in other stacks: −0.05 V for a whole film of its oxide, with fixed charge taken out (Adachi et al., ECS Transactions 11(4), 157, 2007). Measured with Ti alone, in other stacks: about +0.25 V for 1 nm of its oxide (Maeng et al., Applied Physics Letters 96, 082905, 2010).", "limits": "There is no silicon channel, gate metal or fixed charge, and the layer was put at the interface by hand. The potentials have no explicit long-range electrostatics. PET-MAD's energies favour large dipoles more than r²SCAN's do, so it probably exaggerates differences between layers. The slab's free faces can set its gap. The melt's height is fixed by an assumed volume for each oxide, which the added thickness mostly repeats.", "note": "This is one small glass. Its step scatters from glass to glass by 0.6 to 1.2 V, depending on the layer, so only the mean of many is a prediction. A state's shares are as the DFT code divides it among the atoms, and another division would give other shares.", "zero_of_the_shifts": "The blank only adds HfO₂ to HfO₂, which should shift nothing, yet its vacuum step lies 0.26 ± 0.05 V from that of the stack with no layer, for an unknown cause. So the zero of these shifts is unsure by about that much, and those from the blank were mostly more negative than the measured ones. This layer's mean shift is negative from the blank and positive from the stack with no layer, so the calculation doesn't show which way it moves a threshold.", "threshold_shift_of_all_cells_V": {"mean": -0.134, "standard_error": 0.06, "cells": 128, "mean_from_the_stack_with_no_layer": 0.131}, "r2SCAN": {"vacuum_step_hafnia_less_silica_eV": -1.053, "slab_gap_eV": 3.082, "highest_filled_state_shares": {"O": 0.97, "Si": 0.0, "Hf": 0.03, "Sc": 0.0, "Ti": 0.0}, "lowest_empty_state_shares": {"O": 0.23, "Si": 0.01, "Hf": 0.05, "Sc": 0.07, "Ti": 0.65}, "threshold_shift_V": -0.649, "largest_force_left_eV_per_angstrom": 0.077, "dopants": {"Sc": {"effective_coordination_number": 5.0, "oxygen_bond_angstrom": 2.075, "share_of_its_oxygens_on_Si": 0.26, "share_of_its_oxygens_on_Hf": 0.83}, "Ti": {"effective_coordination_number": 3.96, "oxygen_bond_angstrom": 1.832, "share_of_its_oxygens_on_Si": 0.12, "share_of_its_oxygens_on_Hf": 0.75}}, "Si_O_Si_bridges": 42, "oxygens_on_one_Si": 12, "O_O_bonds": 0}, "structure_from_the_learned_potentials": {"cell_angstrom": [10.5, 10.5, 29.0], "elements": "O O O O O Si Si Si Si O Si Si O O O O O O O O Si Si O O Si Si O O O O Si O O Si Si O O Si O O Si Si Si Si O Si O O O O O O Si Si O O O Si O O O O O Si O O O O O Si O O Hf O Hf Hf Hf Hf O O O O O O O O O O O Hf O O O O O O O O O O O O O O Hf Hf Hf O O O O O Hf Hf Hf O O O O O Hf Hf Hf Hf Hf Hf O Hf O Hf Hf O O O O O Hf Hf O O Hf O O O O O O O Sc Sc O Ti Sc Sc Sc O Sc O O O O O O O Ti", "tags": "011010011110010011100101011000111100001111111011100001110000000000111001221111211121211221222121121212211212212121211212122122221122111121222112111111111111111111111", "positions_angstrom": [[1.5, 6.109, 8.777], [2.197, 2.203, 14.601], [0.254, 9.666, 11.989], [9.453, 1.032, 5.45], [7.786, 0.819, 13.887], [4.208, 8.184, 6.455], [9.647, 2.476, 6.245], [8.588, 6.783, 10.953], [9.021, 1.432, 14.692], [4.659, 10.203, 11.216], [7.218, 4.685, 9.687], [3.072, 6.487, 8.644], [7.533, 4.379, 8.147], [8.349, 6.259, 12.472], [8.498, 3.562, 5.832], [2.8, 2.696, 7.769], [1.989, 1.388, 9.95], [1.559, 2.986, 12.096], [3.781, 5.924, 12.814], [9.347, 2.106, 7.808], [7.524, 4.675, 6.56], [1.073, 2.937, 13.64], [7.769, 8.031, 7.889], [4.022, 2.232, 11.138], [6.704, 9.218, 7.919], [0.253, 7.039, 9.105], [6.792, 9.452, 12.292], [3.265, 4.152, 5.685], [8.193, 6.123, 6.176], [9.105, 8.671, 5.649], [2.468, 1.809, 11.439], [6.427, 3.112, 12.835], [9.375, 0.262, 9.923], [6.687, 3.057, 11.261], [9.963, 10.041, 5.962], [0.976, 9.902, 5.442], [5.645, 8.907, 6.734], [2.952, 1.328, 8.634], [6.475, 1.561, 10.634], [1.134, 4.412, 14.343], [5.813, 9.054, 11.075], [3.701, 7.061, 11.672], [9.962, 9.397, 10.596], [1.225, 8.651, 12.821], [9.905, 6.199, 10.207], [2.338, 2.895, 6.213], [7.012, 10.217, 16.193], [3.51, 6.53, 10.181], [7.352, 6.249, 10.052], [3.351, 7.867, 7.808], [0.69, 3.065, 6.081], [9.98, 10.101, 7.584], [4.397, 5.188, 6.323], [4.952, 1.078, 10.44], [6.141, 9.054, 9.478], [9.191, 5.599, 15.291], [5.934, 4.643, 6.12], [2.359, 10.478, 6.057], [3.961, 5.355, 7.892], [3.424, 9.337, 5.635], [2.252, 0.192, 7.69], [2.692, 1.472, 5.463], [4.458, 0.77, 8.898], [8.807, 7.499, 6.782], [10.143, 7.243, 7.645], [4.354, 6.725, 5.708], [0.525, 8.525, 9.707], [8.107, 3.7, 10.704], [5.81, 4.095, 10.29], [9.003, 0.622, 8.365], [7.481, 0.161, 7.936], [2.52, 0.616, 12.506], [4.065, 5.145, 23.129], [5.215, 3.394, 23.554], [8.107, 8.397, 19.437], [6.147, 2.851, 14.759], [3.683, 8.152, 16.612], [3.235, 0.354, 14.314], [10.465, 3.404, 23.558], [5.132, 1.151, 14.374], [9.354, 3.593, 18.705], [1.514, 6.917, 19.884], [2.773, 3.402, 23.504], [7.56, 8.058, 14.678], [5.536, 5.145, 21.74], [0.287, 3.163, 16.644], [3.89, 7.033, 18.352], [5.535, 8.647, 21.737], [10.462, 10.403, 23.553], [6.407, 9.851, 14.178], [8.02, 10.401, 23.503], [8.062, 8.651, 21.546], [5.536, 1.648, 21.735], [6.212, 2.252, 16.993], [2.771, 10.398, 23.5], [4.505, 9.727, 17.757], [6.488, 5.151, 14.502], [2.815, 1.654, 21.545], [8.208, 2.731, 15.387], [2.813, 8.652, 21.541], [1.596, 3.76, 19.858], [5.212, 10.397, 23.55], [5.21, 6.895, 23.552], [2.582, 2.555, 17.654], [4.461, 5.751, 14.643], [1.401, 10.404, 22.027], [2.994, 0.658, 18.183], [8.064, 5.15, 21.548], [10.461, 6.9, 23.554], [7.054, 10.174, 19.584], [8.019, 6.904, 23.503], [1.901, 8.734, 17.573], [6.654, 3.398, 22.028], [0.66, 2.636, 18.582], [1.404, 3.404, 22.029], [1.475, 5.555, 17.631], [9.339, 6.598, 19.116], [8.065, 1.653, 21.547], [1.206, 0.756, 19.02], [8.023, 3.401, 23.505], [2.733, 5.444, 19.283], [4.063, 8.646, 23.126], [9.314, 8.65, 23.131], [8.178, 4.98, 19.514], [6.65, 6.897, 22.029], [9.317, 5.15, 23.132], [2.769, 6.902, 23.496], [4.068, 1.647, 23.129], [6.836, 6.726, 19.876], [0.511, 7.35, 18.182], [6.652, 10.399, 22.028], [0.285, 8.652, 21.741], [10.404, 7.824, 16.12], [6.735, 3.454, 19.881], [2.739, 6.661, 15.408], [4.31, 3.886, 15.292], [9.317, 1.653, 23.132], [6.164, 0.259, 17.912], [0.287, 1.656, 21.741], [2.814, 5.147, 21.543], [1.399, 6.901, 22.025], [7.108, 8.092, 17.723], [0.41, 7.327, 13.243], [0.285, 5.151, 21.739], [10.176, 2.13, 13.785], [4.492, 4.592, 18.513], [9.593, 9.015, 18.221], [5.188, 7.683, 11.643], [8.978, 4.061, 16.638], [0.709, 6.355, 14.844], [5.232, 6.902, 16.126], [7.888, 6.29, 14.198], [5.797, 6.441, 18.028], [0.801, 9.707, 16.085], [2.229, 3.676, 16.054], [2.579, 8.185, 12.055], [8.45, 8.81, 16.398], [2.567, 0.258, 16.258], [7.194, 4.886, 17.707], [1.628, 9.4, 14.256], [4.753, 1.544, 18.906], [8.706, 8.39, 10.866], [9.65, 0.278, 15.692], [4.46, 9.196, 14.797], [5.605, 3.183, 18.493]]}, "structure_after_r2SCAN": {"cell_angstrom": [10.5, 10.5, 29.0], "elements": "O O O O O Si Si Si Si O Si Si O O O O O O O O Si Si O O Si Si O O O O Si O O Si Si O O Si O O Si Si Si Si O Si O O O O O O Si Si O O O Si O O O O O Si O O O O O Si O O Hf O Hf Hf Hf Hf O O O O O O O O O O O Hf O O O O O O O O O O O O O O Hf Hf Hf O O O O O Hf Hf Hf O O O O O Hf Hf Hf Hf Hf Hf O Hf O Hf Hf O O O O O Hf Hf O O Hf O O O O O O O Sc Sc O Ti Sc Sc Sc O Sc O O O O O O O Ti", "tags": "011010011110010011100101011000111100001111111011100001110000000000111001221111211121211221222121121212211212212121211212122122221122111121222112111111111111111111111", "positions_angstrom": [[1.5, 6.109, 8.777], [2.32, 2.284, 14.572], [0.338, 9.71, 11.963], [9.453, 1.032, 5.45], [8.037, 0.865, 13.724], [4.208, 8.184, 6.455], [9.647, 2.476, 6.245], [8.642, 6.823, 10.962], [9.15, 1.572, 14.614], [4.719, 10.275, 11.243], [7.266, 4.721, 9.69], [3.072, 6.487, 8.644], [7.533, 4.379, 8.147], [8.423, 6.325, 12.488], [8.498, 3.562, 5.832], [2.8, 2.696, 7.769], [2.003, 1.446, 9.951], [1.685, 3.145, 12.081], [3.863, 5.977, 12.801], [9.347, 2.106, 7.808], [7.524, 4.675, 6.56], [1.224, 3.092, 13.633], [7.769, 8.031, 7.889], [4.076, 2.313, 11.076], [6.704, 9.218, 7.919], [0.27, 7.061, 9.1], [6.87, 9.505, 12.238], [3.265, 4.152, 5.685], [8.193, 6.123, 6.176], [9.105, 8.671, 5.649], [2.521, 1.926, 11.406], [6.517, 3.182, 12.84], [9.404, 0.286, 9.917], [6.745, 3.104, 11.262], [9.963, 10.041, 5.962], [0.976, 9.902, 5.442], [5.645, 8.907, 6.734], [2.952, 1.328, 8.634], [6.51, 1.619, 10.611], [1.334, 4.522, 14.408], [5.849, 9.107, 11.063], [3.766, 7.098, 11.645], [10.02, 9.433, 10.588], [1.335, 8.719, 12.792], [9.956, 6.228, 10.231], [2.338, 2.895, 6.213], [7.198, 10.49, 16.089], [3.536, 6.541, 10.171], [7.415, 6.284, 10.052], [3.351, 7.867, 7.808], [0.69, 3.065, 6.081], [9.98, 10.101, 7.584], [4.397, 5.188, 6.323], [4.989, 1.129, 10.418], [6.135, 9.078, 9.465], [9.364, 5.706, 15.245], [5.934, 4.643, 6.12], [2.359, 10.478, 6.057], [3.961, 5.355, 7.892], [3.424, 9.337, 5.635], [2.252, 0.192, 7.69], [2.692, 1.472, 5.463], [4.458, 0.77, 8.898], [8.807, 7.499, 6.782], [10.143, 7.243, 7.645], [4.354, 6.725, 5.708], [0.562, 8.55, 9.684], [8.162, 3.732, 10.686], [5.862, 4.159, 10.32], [9.003, 0.622, 8.365], [7.481, 0.161, 7.936], [2.581, 0.743, 12.475], [4.24, 5.518, 23.022], [5.39, 3.766, 23.447], [8.279, 8.704, 19.366], [6.236, 3.03, 14.778], [3.849, 8.321, 16.5], [3.408, 0.467, 14.236], [10.639, 3.776, 23.451], [5.292, 1.296, 14.358], [9.524, 3.791, 18.73], [1.733, 7.251, 19.799], [2.947, 3.774, 23.398], [7.735, 8.208, 14.664], [5.71, 5.518, 21.633], [0.447, 3.257, 16.73], [4.09, 7.201, 18.25], [5.709, 9.019, 21.63], [10.636, 10.775, 23.446], [6.59, 9.998, 14.111], [8.194, 10.774, 23.396], [8.236, 9.023, 21.439], [5.71, 2.021, 21.628], [6.278, 2.483, 17.07], [2.945, 10.771, 23.393], [4.694, 9.814, 17.667], [6.606, 5.259, 14.505], [2.989, 2.026, 21.438], [8.296, 2.806, 15.376], [2.987, 9.025, 21.434], [1.754, 4.03, 19.743], [5.387, 10.77, 23.443], [5.384, 7.268, 23.446], [2.668, 2.502, 17.682], [4.568, 5.873, 14.621], [1.575, 10.776, 21.92], [3.077, 0.586, 18.199], [8.238, 5.522, 21.441], [10.635, 7.272, 23.447], [7.242, 10.498, 19.506], [8.193, 7.276, 23.396], [2.086, 9.023, 17.581], [6.828, 3.77, 21.921], [0.808, 2.718, 18.682], [1.578, 3.776, 21.922], [1.578, 5.858, 17.571], [9.534, 6.936, 19.168], [8.239, 2.025, 21.44], [1.386, 0.835, 19.233], [8.197, 3.774, 23.398], [2.886, 5.73, 19.19], [4.237, 9.019, 23.019], [9.488, 9.023, 23.024], [8.39, 5.267, 19.412], [6.824, 7.27, 21.922], [9.491, 5.522, 23.025], [2.943, 7.275, 23.389], [4.243, 2.02, 23.022], [6.998, 7.05, 19.774], [0.658, 7.625, 18.156], [6.826, 10.771, 21.921], [0.459, 9.025, 21.634], [10.584, 8.023, 16.088], [6.824, 3.839, 19.752], [2.896, 6.853, 15.357], [4.41, 4.015, 15.29], [9.491, 2.025, 23.025], [6.303, 0.406, 17.83], [0.461, 2.029, 21.635], [2.988, 5.52, 21.436], [1.573, 7.274, 21.918], [7.239, 8.453, 17.66], [0.544, 7.397, 13.257], [0.459, 5.524, 21.632], [10.296, 2.353, 13.769], [4.545, 4.695, 18.385], [9.753, 9.305, 18.126], [5.249, 7.724, 11.613], [9.142, 4.179, 16.622], [0.864, 6.474, 14.893], [5.405, 7.084, 16.03], [8.019, 6.413, 14.227], [6.034, 6.694, 17.931], [0.979, 9.883, 15.988], [2.383, 3.656, 16.089], [2.671, 8.25, 12.004], [8.636, 9.074, 16.326], [2.784, 0.35, 16.175], [7.601, 5.339, 17.557], [1.795, 9.497, 14.192], [4.818, 1.525, 18.927], [8.767, 8.427, 10.866], [9.824, 0.446, 15.618], [4.643, 9.324, 14.699], [5.544, 3.221, 18.601]]}, "run_times": ["melt and quench of 2 cells with the learned potential PET-MAD, 64 runs (165 atoms): 2,443 to 5,454 s each on 4 vCPUs (AMD EPYC, Intel Xeon).", "r²SCAN relaxation, 128 runs (165 atoms): 82 to 1,142 s each on 16 vCPUs (AMD EPYC, Intel Xeon).", "HSE06 single point, 4 runs (165 atoms): 401 to 666 s each on 16 vCPUs (AMD EPYC)."]}